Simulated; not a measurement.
{"formula": "Ba2MgAl2As4", "space_group": "C2/m", "property": "surface energy and band edges", "of": {"face": "(0 0 1)", "termination": "Ba, with As at 1.63 Å beneath it as cut"}, "method": {"name": "r²SCAN+rVV10 on a slab, with HSE06 for the band edges that are marked so", "program": "dft", "known_error": "In our tests on ten faces, ionisation energies were on average 0.4 eV off in HSE06 and 0.8 in r²SCAN, and up to 1.1 and 1.7 too low (MgO), and seven faces' affinities 0.3 and 0.4 eV off on average, and up to 0.9 and 1.2; the surface energy is untested."}, "notes": ["The band edges are the crystal's own, and leave out the face's states in the gap.", "The cut breaks 18.8 Ba–As (3.34 to 3.40 Å) bonds per nm², for the two new faces together.", "The slab is bare and stoichiometric. A learned potential (PET-OMat) chose its cut and starting positions, from which r²SCAN+rVV10 relaxed it, with its middle held. A reconstruction may have been missed."], "caution": "Some of these results are doubtful; see the notes after them.", "values": {"surface_energy_J_per_m2": 0.82, "ionisation_energy_eV": 1.47, "electron_affinity_eV": 0.87, "ionisation_energy_hse06_eV": 1.56, "electron_affinity_hse06_eV": 0.72, "gap_at_face_eV": 0.35, "empty_surface_states_below_conduction_bottom_eV": 0.24, "tensile_surface_stress_averaged_over_directions_N_per_m": -0.6, "outer_atoms_move_out_from_slab_middle_A": {"Ba": -0.45}}, "structure": {"cell": {"a": 15.778, "b": 4.043, "c": 7.562, "beta": 108.73}, "sites": [["Ba", "4i", 0.1215, 0, 0.5399], ["Mg", "2a", 0, 0, 0], ["Al", "4i", 0.3308, 0, 0.0161], ["As", "4i", 0.2133, 0, 0.1894], ["As", "4i", 0.4796, 0, 0.2329]], "relaxed_in": "r²SCAN+rVV10", "starting_structure": "a calculated one from the Alexandria database", "slab": {"atoms": 27, "thickness_A": 21.5, "surface_cell": {"a": 4.04, "b": 8.14, "gamma": 75.6}}}, "ground_state": {"method": "r²SCAN+rVV10", "program": "dft", "energy_above_hull_meV_per_atom": 47, "magnetic_order": "none"}, "notes_on_the_results": {"notes": ["The ionisation energy lies outside the usual range, so it may be wrong.", "The lowest of the face's empty states lies only 1.11 eV under the vacuum level, and so may reach well outside the face.", "The remaining notes are on the crystal's structure and ground state.", "At its size, the gap in r²SCAN+rVV10 is typically 20 to 40% too narrow, by our tests, and can be under half the real one."]}, "run_times": {"this_property": ["The learned potential PET-OMat, first guess at the structure, which DFT may not use (9 atoms): 7 s on 4 vCPUs (Intel Xeon).", "The learned potential PET-OMat, screening and relaxations of candidate slabs, 3 runs (at most 128 atoms): from 37 s (1 face) to 3.9 min (14 faces) on 16 vCPUs, summing to 5.4 min.", "r²SCAN+rVV10 relaxation in a fixed cell, 6 runs (cell with vacuum): from 16 s (18 atoms, 18 k-points, 6 steps) to 45 s (54 atoms, 9 k-points, 4 steps) on 16 vCPUs (AMD EPYC), summing to 2.8 min.", "r²SCAN+rVV10 single point, 10 runs: from 9 s (18 atoms, 80 k-points) to 66 s (54 atoms, 16 k-points, cell with vacuum) on 16 vCPUs, summing to 4.1 min.", "r²SCAN+rVV10 single point, 2 runs: 20 s (9 atoms, 140 k-points) and 46 s (18 atoms, 8 k-points, cell with vacuum) on 4 vCPUs (Intel Xeon).", "r²SCAN+rVV10 single point with band energies, 3 runs (cell with vacuum): from 41 s (27 atoms, 28 k-points, bands at 32 k-points) to 86 s (54 atoms, 16 k-points, bands at 20 k-points) on 16 vCPUs (AMD EPYC), summing to 3.5 min.", "r²SCAN+rVV10 single point with band energies (9 atoms, 80 k-points, bands at 1 k-point): 9 s on 4 vCPUs (Intel Xeon).", "HSE06 single point with band energies (9 atoms, 80 k-points, bands at 5 k-points): 24 s on 16 vCPUs (AMD EPYC).", "HSE06 single point, 3 runs (cell with vacuum): from 28 s (18 atoms, 8 k-points) to 61 s (36 atoms, 4 k-points) on 16 vCPUs (AMD EPYC), summing to 2.4 min.", "Together these used 5.0 vCPU-hours.", "These runs were for 3 cuts of its faces together."]}}